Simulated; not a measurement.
{"material": "amorphous Sn₀.₉Al₀.₁O₁.₉₅ on GaN", "family": "amorphous insulators on GaN and silicon carbide", "design": {"channel": "GaN", "host": "Sn", "guest": "Al", "share": 0.1, "nitrogen": 0}, "what": "one periodic stack of amorphous Sn₀.₉Al₀.₁O₁.₉₅ and GaN(0001), with two interfaces", "formula": "Al4Ga120Sn36H18N120O87", "method": "Quenched from the melt with the learned potential PET-MAD, and partly relaxed in r²SCAN with the channel's inner planes held. The barriers use this stack's line-up, HSE06 edges for the channel, and dielectric-dependent PBE0 edges for the vibrating glass. The channel is two mirrored halves, whose backs are capped with hydrogen and face each other across a gap.", "check_against_measurements": {"summary": "Barriers for holes were compared with 18 photoemission values from three groups, mostly of simple oxides on GaN. A change of insulator within one group's values was 0.63 eV off, against 1.03 eV for predicting no change, but among the metal oxides alone it was hardly better than predicting no change. Barriers for electrons failed the same check (1.6 eV off, no better than no change), and oxynitrides, the interface's own dipole and the other properties are unchecked.", "properties": {"barrier for holes": {"bar": "missed, with an error in a change of 0.63 eV, where 0.5 was allowed and predicting no change gives 1.03", "least_change_taken_as_resolved": "0.65 eV"}}, "failed": {"barrier for electrons": "an error in a change of 1.63 eV, against a bar of 0.50 and 1.60 for predicting no change"}}, "known_limit": "Against 12 measured cases on GaN and SiC, ten of this method's conduction edges were within about 0.8 eV, as often high as low. MgO's was about 3 eV too low, and that of an oxide of Al and Ti 1.5 eV too high. So a change in the barrier for electrons between insulators was no better than predicting none.", "caveats": ["By our own rule, a cell is partly crystallised if its cations' strongest Bragg peak is over half a perfect crystal's. Glassy ones have 0.15 to 0.4 of it, and some lie between.", "The hybrid's gaps of these glasses can miss those of real films by about 2 eV either way. Silica's is 9.9 eV against a measured 8.9 (Afanas'ev and Stesmans, 2000), and MgO's barriers on GaN are 2.3 eV for holes and 0.1 for electrons, against a measured 1.2 and 2.8 (Supardan and colleagues, 2019)."], "quench_ps": 13.8, "partly_crystallised": false, "strongest_bragg_peak_of_the_cations": 0.389, "barriers_ev": {"electrons": -0.458, "holes": 0.554}, "r2scan_gap_at_one_k_point_ev": 1.649, "largest_force_left_ev_angstrom": 0.084, "structure_from_learned_potential": {"lattice_angstrom": [[9.567, 5.524, 0.0], [-9.567, 5.524, 0.0], [0.0, 0.0, 47.078]], "sites_fractional": [["Ga", 0.9974, 0.5012, 0.596], ["Ga", 0.1631, 0.8369, 0.5943], ["Ga", 0.9973, 0.0076, 0.5973], ["Ga", 0.1691, 0.3395, 0.5986], ["Ga", 0.3315, 0.6688, 0.5954], ["Ga", 0.3326, 0.1699, 0.5974], ["Ga", 0.4991, 0.5042, 0.5965], ["Ga", 0.6645, 0.8371, 0.5952], ["Ga", 0.4964, 0.0046, 0.5954], ["Ga", 0.6668, 0.336, 0.5968], ["Ga", 0.8327, 0.6733, 0.5959], ["Ga", 0.8321, 0.1666, 0.5949], ["N", 0.1637, 0.668, 0.5826], ["N", 0.3301, 0.0027, 0.5818], ["N", 0.1659, 0.1718, 0.5835], ["N", 0.3334, 0.5038, 0.5823], ["N", 0.4969, 0.8365, 0.5823], ["N", 0.5005, 0.3376, 0.5832], ["N", 0.6649, 0.6699, 0.5822], ["N", 0.8311, 0.0016, 0.5817], ["N", 0.6656, 0.1682, 0.5821], ["N", 0.8337, 0.506, 0.5827], ["N", 0.9982, 0.8405, 0.5822], ["N", 1.0, 0.3359, 0.5829], ["Ga", 0.1662, 0.6665, 0.5409], ["Ga", 0.3331, 0.0008, 0.5407], ["Ga", 0.1665, 0.1674, 0.5419], ["Ga", 0.3332, 0.5, 0.5412], ["Ga", 0.4996, 0.8337, 0.5409], ["Ga", 0.5001, 0.3338, 0.5416], ["Ga", 0.6662, 0.6667, 0.541], ["Ga", 0.8335, 0.0001, 0.5407], ["Ga", 0.6666, 0.1669, 0.5409], ["Ga", 0.8334, 0.5008, 0.5412], ["Ga", 0.9994, 0.8346, 0.541], ["Ga", 0.0009, 0.3338, 0.5414], ["N", 0.0, 0.5, 0.5272], ["N", 0.1667, 0.8333, 0.5272], ["N", 0.0, 0.0, 0.5272], ["N", 0.1667, 0.3333, 0.5272], ["N", 0.3333, 0.6667, 0.5272], ["N", 0.3333, 0.1667, 0.5272], ["N", 0.5, 0.5, 0.5272], ["N", 0.6667, 0.8333, 0.5272], ["N", 0.5, 0.0, 0.5272], ["N", 0.6667, 0.3333, 0.5272], ["N", 0.8333, 0.6667, 0.5272], ["N", 0.8333, 0.1667, 0.5272], ["Ga", 0.0, 0.5, 0.4856], ["Ga", 0.1667, 0.8333, 0.4856], ["Ga", 0.0, 0.0, 0.4856], ["Ga", 0.1667, 0.3333, 0.4856], ["Ga", 0.3333, 0.6667, 0.4856], ["Ga", 0.3333, 0.1667, 0.4856], ["Ga", 0.5, 0.5, 0.4856], ["Ga", 0.6667, 0.8333, 0.4856], ["Ga", 0.5, 0.0, 0.4856], ["Ga", 0.6667, 0.3333, 0.4856], ["Ga", 0.8333, 0.6667, 0.4856], ["Ga", 0.8333, 0.1667, 0.4856], ["N", 0.1667, 0.6667, 0.4721], ["N", 0.3333, 1.0, 0.4721], ["N", 0.1667, 0.1667, 0.4721], ["N", 0.3333, 0.5, 0.4721], ["N", 0.5, 0.8333, 0.4721], ["N", 0.5, 0.3333, 0.4721], ["N", 0.6667, 0.6667, 0.4721], ["N", 0.8333, 1.0, 0.4721], ["N", 0.6667, 0.1667, 0.4721], ["N", 0.8333, 0.5, 0.4721], ["N", 0.0, 0.8333, 0.4721], ["N", 1.0, 0.3333, 0.4721], ["Ga", 0.1667, 0.6667, 0.4305], ["Ga", 0.3333, 1.0, 0.4305], ["Ga", 0.1667, 0.1667, 0.4305], ["Ga", 0.3333, 0.5, 0.4305], ["Ga", 0.5, 0.8333, 0.4305], ["Ga", 0.5, 0.3333, 0.4305], ["Ga", 0.6667, 0.6667, 0.4305], ["Ga", 0.8333, 1.0, 0.4305], ["Ga", 0.6667, 0.1667, 0.4305], ["Ga", 0.8333, 0.5, 0.4305], ["Ga", 0.0, 0.8333, 0.4305], ["Ga", 1.0, 0.3333, 0.4305], ["N", 0.0, 0.5, 0.4169], ["N", 0.1667, 0.8333, 0.4169], ["N", 0.0, 0.0, 0.4169], ["N", 0.1667, 0.3333, 0.4169], ["N", 0.3333, 0.6667, 0.4169], ["N", 0.3333, 0.1667, 0.4169], ["N", 0.5, 0.5, 0.4169], ["N", 0.6667, 0.8333, 0.4169], ["N", 0.5, 0.0, 0.4169], ["N", 0.6667, 0.3333, 0.4169], ["N", 0.8333, 0.6667, 0.4169], ["N", 0.8333, 0.1667, 0.4169], ["Ga", 0.0, 0.5, 0.3753], ["Ga", 0.1667, 0.8333, 0.3753], ["Ga", 0.0, 0.0, 0.3753], ["Ga", 0.1667, 0.3333, 0.3753], ["Ga", 0.3333, 0.6667, 0.3753], ["Ga", 0.3333, 0.1667, 0.3753], ["Ga", 0.5, 0.5, 0.3753], ["Ga", 0.6667, 0.8333, 0.3753], ["Ga", 0.5, 0.0, 0.3753], ["Ga", 0.6667, 0.3333, 0.3753], ["Ga", 0.8333, 0.6667, 0.3753], ["Ga", 0.8333, 0.1667, 0.3753], ["N", 0.1667, 0.6667, 0.3617], ["N", 0.3333, 1.0, 0.3617], ["N", 0.1667, 0.1667, 0.3617], ["N", 0.3333, 0.5, 0.3617], ["N", 0.5, 0.8333, 0.3617], ["N", 0.5, 0.3333, 0.3617], ["N", 0.6667, 0.6667, 0.3617], ["N", 0.8333, 1.0, 0.3617], ["N", 0.6667, 0.1667, 0.3617], ["N", 0.8333, 0.5, 0.3617], ["N", 0.0, 0.8333, 0.3617], ["N", 1.0, 0.3333, 0.3617], ["H", 0.3333, 1.0, 0.3401], ["H", 0.1667, 0.1667, 0.3401], ["H", 0.3333, 0.5, 0.3401], ["H", 0.5, 0.8333, 0.3401], ["H", 0.6667, 0.6667, 0.3401], ["H", 0.6667, 0.1667, 0.3401], ["H", 0.8333, 0.5, 0.3401], ["H", 0.0, 0.8333, 0.3401], ["H", 1.0, 0.3333, 0.3401], ["Ga", 0.9973, 0.4962, 0.0001], ["Ga", 0.1674, 0.8321, 0.9992], ["Ga", 0.9978, 0.9959, 0.0004], ["Ga", 0.1676, 0.3321, 1.0], ["Ga", 0.3319, 0.6634, 0.0004], ["Ga", 0.3321, 0.1648, 0.0011], ["Ga", 0.4987, 0.4988, 0.0007], ["Ga", 0.6627, 0.829, 0.0], ["Ga", 0.498, 0.9958, 0.9997], ["Ga", 0.6659, 0.3333, 0.0012], ["Ga", 0.8345, 0.6644, 0.0009], ["Ga", 0.8312, 0.1617, 0.9989], ["N", 0.1625, 0.6639, 0.0131], ["N", 0.3327, 0.9986, 0.0136], ["N", 0.1643, 0.1635, 0.0134], ["N", 0.3305, 0.4963, 0.0144], ["N", 0.4987, 0.8311, 0.0143], ["N", 0.498, 0.3301, 0.0144], ["N", 0.6682, 0.666, 0.0137], ["N", 0.8316, 0.9968, 0.0133], ["N", 0.6664, 0.1645, 0.0127], ["N", 0.8333, 0.4977, 0.0145], ["N", 0.0013, 0.8326, 0.0139], ["N", 0.9983, 0.3293, 0.013], ["Ga", 0.1661, 0.6665, 0.0547], ["Ga", 0.3333, 0.9996, 0.055], ["Ga", 0.1664, 0.1665, 0.0551], ["Ga", 0.3329, 0.4996, 0.0553], ["Ga", 0.4999, 0.833, 0.0552], ["Ga", 0.4998, 0.3331, 0.0554], ["Ga", 0.667, 0.6668, 0.055], ["Ga", 0.833, 0.9996, 0.0549], ["Ga", 0.6667, 0.1661, 0.0547], ["Ga", 0.8337, 0.4999, 0.0555], ["Ga", 0.0007, 0.8334, 0.0551], ["Ga", 0.9998, 0.3327, 0.0547], ["N", 0.0, 0.5, 0.0688], ["N", 0.1667, 0.8333, 0.0688], ["N", 0.0, 0.0, 0.0688], ["N", 0.1667, 0.3333, 0.0688], ["N", 0.3333, 0.6667, 0.0688], ["N", 0.3333, 0.1667, 0.0688], ["N", 0.5, 0.5, 0.0688], ["N", 0.6667, 0.8333, 0.0688], ["N", 0.5, 0.0, 0.0688], ["N", 0.6667, 0.3333, 0.0688], ["N", 0.8333, 0.6667, 0.0688], ["N", 0.8333, 0.1667, 0.0688], ["Ga", 0.0, 0.5, 0.1103], ["Ga", 0.1667, 0.8333, 0.1103], ["Ga", 0.0, 0.0, 0.1103], ["Ga", 0.1667, 0.3333, 0.1103], ["Ga", 0.3333, 0.6667, 0.1103], ["Ga", 0.3333, 0.1667, 0.1103], ["Ga", 0.5, 0.5, 0.1103], ["Ga", 0.6667, 0.8333, 0.1103], ["Ga", 0.5, 0.0, 0.1103], ["Ga", 0.6667, 0.3333, 0.1103], ["Ga", 0.8333, 0.6667, 0.1103], ["Ga", 0.8333, 0.1667, 0.1103], ["N", 0.1667, 0.6667, 0.1239], ["N", 0.3333, 1.0, 0.1239], ["N", 0.1667, 0.1667, 0.1239], ["N", 0.3333, 0.5, 0.1239], ["N", 0.5, 0.8333, 0.1239], ["N", 0.5, 0.3333, 0.1239], ["N", 0.6667, 0.6667, 0.1239], ["N", 0.8333, 1.0, 0.1239], ["N", 0.6667, 0.1667, 0.1239], ["N", 0.8333, 0.5, 0.1239], ["N", 0.0, 0.8333, 0.1239], ["N", 1.0, 0.3333, 0.1239], ["Ga", 0.1667, 0.6667, 0.1655], ["Ga", 0.3333, 1.0, 0.1655], ["Ga", 0.1667, 0.1667, 0.1655], ["Ga", 0.3333, 0.5, 0.1655], ["Ga", 0.5, 0.8333, 0.1655], ["Ga", 0.5, 0.3333, 0.1655], ["Ga", 0.6667, 0.6667, 0.1655], ["Ga", 0.8333, 1.0, 0.1655], ["Ga", 0.6667, 0.1667, 0.1655], ["Ga", 0.8333, 0.5, 0.1655], ["Ga", 0.0, 0.8333, 0.1655], ["Ga", 1.0, 0.3333, 0.1655], ["N", 0.0, 0.5, 0.1791], ["N", 0.1667, 0.8333, 0.1791], ["N", 0.0, 0.0, 0.1791], ["N", 0.1667, 0.3333, 0.1791], ["N", 0.3333, 0.6667, 0.1791], ["N", 0.3333, 0.1667, 0.1791], ["N", 0.5, 0.5, 0.1791], ["N", 0.6667, 0.8333, 0.1791], ["N", 0.5, 0.0, 0.1791], ["N", 0.6667, 0.3333, 0.1791], ["N", 0.8333, 0.6667, 0.1791], ["N", 0.8333, 0.1667, 0.1791], ["Ga", 0.0, 0.5, 0.2207], ["Ga", 0.1667, 0.8333, 0.2207], ["Ga", 0.0, 0.0, 0.2207], ["Ga", 0.1667, 0.3333, 0.2207], ["Ga", 0.3333, 0.6667, 0.2207], ["Ga", 0.3333, 0.1667, 0.2207], ["Ga", 0.5, 0.5, 0.2207], ["Ga", 0.6667, 0.8333, 0.2207], ["Ga", 0.5, 0.0, 0.2207], ["Ga", 0.6667, 0.3333, 0.2207], ["Ga", 0.8333, 0.6667, 0.2207], ["Ga", 0.8333, 0.1667, 0.2207], ["N", 0.1667, 0.6667, 0.2343], ["N", 0.3333, 1.0, 0.2343], ["N", 0.1667, 0.1667, 0.2343], ["N", 0.3333, 0.5, 0.2343], ["N", 0.5, 0.8333, 0.2343], ["N", 0.5, 0.3333, 0.2343], ["N", 0.6667, 0.6667, 0.2343], ["N", 0.8333, 1.0, 0.2343], ["N", 0.6667, 0.1667, 0.2343], ["N", 0.8333, 0.5, 0.2343], ["N", 0.0, 0.8333, 0.2343], ["N", 1.0, 0.3333, 0.2343], ["H", 0.3333, 1.0, 0.2559], ["H", 0.1667, 0.1667, 0.2559], ["H", 0.3333, 0.5, 0.2559], ["H", 0.5, 0.8333, 0.2559], ["H", 0.6667, 0.6667, 0.2559], ["H", 0.6667, 0.1667, 0.2559], ["H", 0.8333, 0.5, 0.2559], ["H", 0.0, 0.8333, 0.2559], ["H", 1.0, 0.3333, 0.2559], ["Sn", 0.1583, 0.5423, 0.7284], ["O", 0.5875, 0.2053, 0.7993], ["Sn", 0.0094, 0.8258, 0.9356], ["O", 0.5184, 0.5058, 0.7707], ["O", 0.4995, 0.6912, 0.6784], ["O", 0.3189, 0.846, 0.6757], ["Sn", 0.7221, 0.6653, 0.7673], ["Sn", 0.4391, 0.4822, 0.8813], ["O", 0.3734, 0.4035, 0.6919], ["O", 0.7902, 0.329, 0.91], ["O", 0.9661, 0.4576, 0.9606], ["O", 0.1939, 0.5538, 0.6847], ["O", 0.0708, 0.0708, 0.7373], ["O", 0.874, 0.6652, 0.9627], ["O", 0.9908, 0.6846, 0.6799], ["Sn", 0.6221, 0.2848, 0.8806], ["O", 0.4795, 0.9224, 0.7192], ["O", 0.6817, 0.5322, 0.6819], ["Sn", 0.6666, 0.6841, 0.6595], ["O", 0.4732, 0.8217, 0.7804], ["O", 0.0577, 0.2859, 0.8242], ["Sn", 0.3324, 0.4138, 0.7507], ["O", 0.3639, 0.6068, 0.7352], ["O", 0.4936, 0.1971, 0.9166], ["O", 0.7434, 0.0508, 0.8048], ["O", 0.654, 0.839, 0.9609], ["O", 0.8864, 0.7097, 0.7366], ["Sn", 0.3354, 0.0324, 0.662], ["Sn", 0.2504, 0.2928, 0.8231], ["Sn", 0.5057, 0.3602, 0.9397], ["O", 0.3786, 0.2457, 0.7974], ["Al", 0.0667, 0.4109, 0.7952], ["O", 0.9603, 0.2662, 0.7663], ["O", 0.8301, 0.7054, 0.6346], ["Sn", 0.8312, 0.4944, 0.9365], ["Sn", 0.8433, 0.5532, 0.709], ["O", 0.1832, 0.3668, 0.6366], ["O", 0.846, 0.1628, 0.6345], ["Sn", 0.4601, 0.79, 0.937], ["O", 0.4344, 0.6535, 0.9041], ["O", 0.3151, 0.9116, 0.8173], ["O", 0.3227, 0.6762, 0.6356], ["Sn", 0.5917, 0.8479, 0.8134], ["Sn", 0.3285, 0.5, 0.6618], ["O", 0.3204, 0.4552, 0.8493], ["O", 0.4737, 0.9951, 0.6344], ["O", 0.5348, 0.3853, 0.8647], ["O", 0.9994, 0.0187, 0.8313], ["O", 0.0942, 0.5674, 0.8211], ["O", 0.1385, 0.8241, 0.6338], ["O", 0.3629, 0.8603, 0.9114], ["O", 0.9932, 0.7281, 0.8074], ["O", 0.3407, 0.1693, 0.6354], ["Sn", 0.8843, 0.5281, 0.8226], ["O", 0.8508, 0.1906, 0.8705], ["O", 0.6717, 0.0181, 0.6765], ["O", 0.992, 0.1429, 0.9166], ["O", 0.1766, 0.859, 0.96], ["Sn", 0.7539, 0.1962, 0.777], ["O", 0.9717, 0.0063, 0.6363], ["O", 0.6753, 0.7655, 0.7382], ["Al", 0.787, 0.665, 0.8898], ["O", 0.1595, 0.9847, 0.6822], ["Sn", 0.1844, 0.7468, 0.7958], ["Sn", 0.0409, 0.8945, 0.7514], ["O", 0.9981, 0.497, 0.6368], ["O", 0.3413, 0.3389, 0.9143], ["O", 0.6907, 0.3328, 0.6345], ["Sn", 0.5251, 0.804, 0.7411], ["O", 0.6564, 0.8473, 0.6347], ["O", 0.1755, 0.004, 0.9166], ["O", 0.502, 0.5354, 0.6356], ["O", 0.2723, 0.1546, 0.8467], ["O", 0.7544, 0.0729, 0.7385], ["O", 0.8573, 0.6808, 0.8541], ["O", 0.8383, 0.1486, 0.959], ["O", 0.496, 0.4996, 0.9628], ["O", 0.6655, 0.4559, 0.7328], ["O", 0.4553, 0.7806, 0.8443], ["O", 0.939, 0.1681, 0.6877], ["O", 0.6435, 0.932, 0.9115], ["Sn", 0.4066, 0.1123, 0.8258], ["O", 0.8941, 0.8601, 0.7798], ["Sn", 0.6353, 0.1172, 0.7107], ["O", 0.2329, 0.3946, 0.7874], ["O", 0.9907, 0.9839, 0.96], ["Sn", 0.5736, 0.8085, 0.8771], ["Sn", 0.9941, 0.8606, 0.6597], ["O", 0.6787, 0.7267, 0.8075], ["Sn", 0.1738, 0.1722, 0.9332], ["O", 0.5329, 0.1174, 0.8572], ["Al", 0.9162, 0.361, 0.8808], ["Sn", 0.4976, 0.8562, 0.6591], ["Sn", 0.5569, 0.3336, 0.7719], ["Sn", 0.9937, 0.3162, 0.9371], ["O", 0.1555, 0.3571, 0.7277], ["O", 0.8249, 0.8619, 0.6783], ["O", 0.6332, 0.2184, 0.7472], ["O", 0.9668, 0.4919, 0.724], ["Sn", 0.8149, 0.9726, 0.9345], ["O", 0.0616, 0.4294, 0.9031], ["O", 0.3226, 0.6535, 0.9626], ["O", 0.3322, 0.1737, 0.9604], ["O", 0.4806, 0.9768, 0.9611], ["O", 0.6733, 0.4988, 0.9135], ["O", 0.1885, 0.8552, 0.7602], ["Sn", 0.9679, 0.1696, 0.7295], ["Al", 0.8448, 0.0327, 0.662], ["Sn", 0.8828, 0.8198, 0.8238], ["O", 0.7666, 0.3177, 0.6925], ["O", 0.7364, 0.9101, 0.8493], ["Sn", 0.1483, 0.6723, 0.6589], ["O", 0.4856, 0.1641, 0.6907], ["O", 0.9414, 0.6577, 0.9091], ["Sn", 0.8882, 0.1116, 0.8377], ["O", 0.1455, 0.5749, 0.7704], ["O", 0.1454, 0.3051, 0.9604], ["O", 0.8224, 0.4208, 0.8595], ["O", 0.6307, 0.6598, 0.877], ["O", 0.6669, 0.3604, 0.9624], ["Sn", 0.8355, 0.3156, 0.6544], ["O", 0.8503, 0.8291, 0.9132], ["Sn", 0.5153, 0.3554, 0.7019], ["O", 0.3999, 0.2801, 0.7391], ["O", 0.8779, 0.3633, 0.802], ["O", 0.7389, 0.5106, 0.7905], ["Sn", 0.3535, 0.0048, 0.9331]]}, "structure_after_r2scan": {"lattice_angstrom": [[9.567, 5.524, 0.0], [-9.567, 5.524, 0.0], [0.0, 0.0, 47.078]], "sites_fractional": [["Ga", 0.9992, 0.4999, 0.5954], ["Ga", 0.1649, 0.8353, 0.5941], ["Ga", 0.9992, 0.0053, 0.5972], ["Ga", 0.1703, 0.3378, 0.5982], ["Ga", 0.3332, 0.6674, 0.5952], ["Ga", 0.3337, 0.1677, 0.5975], ["Ga", 0.5004, 0.5024, 0.5961], ["Ga", 0.6656, 0.835, 0.595], ["Ga", 0.498, 0.0028, 0.5955], ["Ga", 0.6682, 0.3339, 0.5965], ["Ga", 0.834, 0.6714, 0.5955], ["Ga", 0.8337, 0.1643, 0.5947], ["N", 0.1656, 0.6669, 0.5825], ["N", 0.3318, 0.0012, 0.5818], ["N", 0.1672, 0.1701, 0.5835], ["N", 0.3347, 0.5026, 0.5822], ["N", 0.4986, 0.8351, 0.5823], ["N", 0.5014, 0.3355, 0.5833], ["N", 0.6663, 0.6685, 0.5821], ["N", 0.8326, 0.9994, 0.5817], ["N", 0.6671, 0.1661, 0.5821], ["N", 0.8349, 0.5043, 0.5826], ["N", 0.9999, 0.8388, 0.5822], ["N", 0.0011, 0.3343, 0.5828], ["Ga", 0.1665, 0.6665, 0.5407], ["Ga", 0.3334, 0.0008, 0.5407], ["Ga", 0.1669, 0.1673, 0.5418], ["Ga", 0.3333, 0.4998, 0.541], ["Ga", 0.4998, 0.8338, 0.5408], ["Ga", 0.5001, 0.3335, 0.5415], ["Ga", 0.6664, 0.6666, 0.5408], ["Ga", 0.8337, 0.9999, 0.5406], ["Ga", 0.6667, 0.1666, 0.5408], ["Ga", 0.8334, 0.5006, 0.5411], ["Ga", 0.9997, 0.8346, 0.5409], ["Ga", 0.0009, 0.3335, 0.5412], ["N", 0.0, 0.5, 0.5272], ["N", 0.1667, 0.8333, 0.5272], ["N", 0.0, 0.0, 0.5272], ["N", 0.1667, 0.3333, 0.5272], ["N", 0.3333, 0.6667, 0.5272], ["N", 0.3333, 0.1667, 0.5272], ["N", 0.5, 0.5, 0.5272], ["N", 0.6667, 0.8333, 0.5272], ["N", 0.5, 0.0, 0.5272], ["N", 0.6667, 0.3333, 0.5272], ["N", 0.8333, 0.6667, 0.5272], ["N", 0.8333, 0.1667, 0.5272], ["Ga", 0.0, 0.5, 0.4856], ["Ga", 0.1667, 0.8333, 0.4856], ["Ga", 0.0, 0.0, 0.4856], ["Ga", 0.1667, 0.3333, 0.4856], ["Ga", 0.3333, 0.6667, 0.4856], ["Ga", 0.3333, 0.1667, 0.4856], ["Ga", 0.5, 0.5, 0.4856], ["Ga", 0.6667, 0.8333, 0.4856], ["Ga", 0.5, 0.0, 0.4856], ["Ga", 0.6667, 0.3333, 0.4856], ["Ga", 0.8333, 0.6667, 0.4856], ["Ga", 0.8333, 0.1667, 0.4856], ["N", 0.1667, 0.6667, 0.4721], ["N", 0.3333, 1.0, 0.4721], ["N", 0.1667, 0.1667, 0.4721], ["N", 0.3333, 0.5, 0.4721], ["N", 0.5, 0.8333, 0.4721], ["N", 0.5, 0.3333, 0.4721], ["N", 0.6667, 0.6667, 0.4721], ["N", 0.8333, 1.0, 0.4721], ["N", 0.6667, 0.1667, 0.4721], ["N", 0.8333, 0.5, 0.4721], ["N", 0.0, 0.8333, 0.4721], ["N", 1.0, 0.3333, 0.4721], ["Ga", 0.1667, 0.6667, 0.4305], ["Ga", 0.3333, 1.0, 0.4305], ["Ga", 0.1667, 0.1667, 0.4305], ["Ga", 0.3333, 0.5, 0.4305], ["Ga", 0.5, 0.8333, 0.4305], ["Ga", 0.5, 0.3333, 0.4305], ["Ga", 0.6667, 0.6667, 0.4305], ["Ga", 0.8333, 1.0, 0.4305], ["Ga", 0.6667, 0.1667, 0.4305], ["Ga", 0.8333, 0.5, 0.4305], ["Ga", 0.0, 0.8333, 0.4305], ["Ga", 1.0, 0.3333, 0.4305], ["N", 0.0, 0.5, 0.4169], ["N", 0.1667, 0.8333, 0.4169], ["N", 0.0, 0.0, 0.4169], ["N", 0.1667, 0.3333, 0.4169], ["N", 0.3333, 0.6667, 0.4169], ["N", 0.3333, 0.1667, 0.4169], ["N", 0.5, 0.5, 0.4169], ["N", 0.6667, 0.8333, 0.4169], ["N", 0.5, 0.0, 0.4169], ["N", 0.6667, 0.3333, 0.4169], ["N", 0.8333, 0.6667, 0.4169], ["N", 0.8333, 0.1667, 0.4169], ["Ga", 0.0, 0.5, 0.3753], ["Ga", 0.1667, 0.8333, 0.3753], ["Ga", 0.0, 0.0, 0.3753], ["Ga", 0.1667, 0.3333, 0.3753], ["Ga", 0.3333, 0.6667, 0.3753], ["Ga", 0.3333, 0.1667, 0.3753], ["Ga", 0.5, 0.5, 0.3753], ["Ga", 0.6667, 0.8333, 0.3753], ["Ga", 0.5, 0.0, 0.3753], ["Ga", 0.6667, 0.3333, 0.3753], ["Ga", 0.8333, 0.6667, 0.3753], ["Ga", 0.8333, 0.1667, 0.3753], ["N", 0.1667, 0.6667, 0.3617], ["N", 0.3333, 1.0, 0.3617], ["N", 0.1667, 0.1667, 0.3617], ["N", 0.3333, 0.5, 0.3617], ["N", 0.5, 0.8333, 0.3617], ["N", 0.5, 0.3333, 0.3617], ["N", 0.6667, 0.6667, 0.3617], ["N", 0.8333, 1.0, 0.3617], ["N", 0.6667, 0.1667, 0.3617], ["N", 0.8333, 0.5, 0.3617], ["N", 0.0, 0.8333, 0.3617], ["N", 1.0, 0.3333, 0.3617], ["H", 0.3333, 1.0, 0.3401], ["H", 0.1667, 0.1667, 0.3401], ["H", 0.3333, 0.5, 0.3401], ["H", 0.5, 0.8333, 0.3401], ["H", 0.6667, 0.6667, 0.3401], ["H", 0.6667, 0.1667, 0.3401], ["H", 0.8333, 0.5, 0.3401], ["H", 0.0, 0.8333, 0.3401], ["H", 1.0, 0.3333, 0.3401], ["Ga", 0.9984, 0.4964, 0.0001], ["Ga", 0.1686, 0.8328, 0.9993], ["Ga", 0.9989, 0.9961, 0.0004], ["Ga", 0.1692, 0.3324, 0.0001], ["Ga", 0.3334, 0.6642, 0.0002], ["Ga", 0.3337, 0.1652, 0.001], ["Ga", 0.5, 0.4992, 0.0003], ["Ga", 0.6643, 0.8298, 1.0], ["Ga", 0.4994, 0.9961, 0.9997], ["Ga", 0.6674, 0.3337, 0.0011], ["Ga", 0.8361, 0.6648, 0.0009], ["Ga", 0.8325, 0.1621, 0.9988], ["N", 0.1641, 0.6643, 0.0129], ["N", 0.3342, 0.9991, 0.0136], ["N", 0.1659, 0.1638, 0.0132], ["N", 0.3323, 0.497, 0.0142], ["N", 0.5002, 0.8315, 0.0142], ["N", 0.4994, 0.3306, 0.0142], ["N", 0.6694, 0.6662, 0.0134], ["N", 0.8331, 0.9974, 0.0132], ["N", 0.6678, 0.165, 0.0126], ["N", 0.8345, 0.498, 0.0144], ["N", 0.0026, 0.8331, 0.0138], ["N", 0.9998, 0.3297, 0.0129], ["Ga", 0.1663, 0.6666, 0.0547], ["Ga", 0.3335, 0.9997, 0.055], ["Ga", 0.1665, 0.1665, 0.0551], ["Ga", 0.3331, 0.4997, 0.0552], ["Ga", 0.5, 0.8331, 0.0552], ["Ga", 0.4999, 0.3332, 0.0554], ["Ga", 0.6671, 0.6669, 0.0549], ["Ga", 0.8331, 0.9997, 0.0549], ["Ga", 0.6669, 0.1662, 0.0546], ["Ga", 0.8338, 0.5, 0.0555], ["Ga", 0.0007, 0.8334, 0.0551], ["Ga", 0.9999, 0.3328, 0.0547], ["N", 0.0, 0.5, 0.0688], ["N", 0.1667, 0.8333, 0.0688], ["N", 0.0, 0.0, 0.0688], ["N", 0.1667, 0.3333, 0.0688], ["N", 0.3333, 0.6667, 0.0688], ["N", 0.3333, 0.1667, 0.0688], ["N", 0.5, 0.5, 0.0688], ["N", 0.6667, 0.8333, 0.0688], ["N", 0.5, 0.0, 0.0688], ["N", 0.6667, 0.3333, 0.0688], ["N", 0.8333, 0.6667, 0.0688], ["N", 0.8333, 0.1667, 0.0688], ["Ga", 0.0, 0.5, 0.1103], ["Ga", 0.1667, 0.8333, 0.1103], ["Ga", 0.0, 0.0, 0.1103], ["Ga", 0.1667, 0.3333, 0.1103], ["Ga", 0.3333, 0.6667, 0.1103], ["Ga", 0.3333, 0.1667, 0.1103], ["Ga", 0.5, 0.5, 0.1103], ["Ga", 0.6667, 0.8333, 0.1103], ["Ga", 0.5, 0.0, 0.1103], ["Ga", 0.6667, 0.3333, 0.1103], ["Ga", 0.8333, 0.6667, 0.1103], ["Ga", 0.8333, 0.1667, 0.1103], ["N", 0.1667, 0.6667, 0.1239], ["N", 0.3333, 1.0, 0.1239], ["N", 0.1667, 0.1667, 0.1239], ["N", 0.3333, 0.5, 0.1239], ["N", 0.5, 0.8333, 0.1239], ["N", 0.5, 0.3333, 0.1239], ["N", 0.6667, 0.6667, 0.1239], ["N", 0.8333, 1.0, 0.1239], ["N", 0.6667, 0.1667, 0.1239], ["N", 0.8333, 0.5, 0.1239], ["N", 0.0, 0.8333, 0.1239], ["N", 1.0, 0.3333, 0.1239], ["Ga", 0.1667, 0.6667, 0.1655], ["Ga", 0.3333, 1.0, 0.1655], ["Ga", 0.1667, 0.1667, 0.1655], ["Ga", 0.3333, 0.5, 0.1655], ["Ga", 0.5, 0.8333, 0.1655], ["Ga", 0.5, 0.3333, 0.1655], ["Ga", 0.6667, 0.6667, 0.1655], ["Ga", 0.8333, 1.0, 0.1655], ["Ga", 0.6667, 0.1667, 0.1655], ["Ga", 0.8333, 0.5, 0.1655], ["Ga", 0.0, 0.8333, 0.1655], ["Ga", 1.0, 0.3333, 0.1655], ["N", 0.0, 0.5, 0.1791], ["N", 0.1667, 0.8333, 0.1791], ["N", 0.0, 0.0, 0.1791], ["N", 0.1667, 0.3333, 0.1791], ["N", 0.3333, 0.6667, 0.1791], ["N", 0.3333, 0.1667, 0.1791], ["N", 0.5, 0.5, 0.1791], ["N", 0.6667, 0.8333, 0.1791], ["N", 0.5, 0.0, 0.1791], ["N", 0.6667, 0.3333, 0.1791], ["N", 0.8333, 0.6667, 0.1791], ["N", 0.8333, 0.1667, 0.1791], ["Ga", 0.0, 0.5, 0.2207], ["Ga", 0.1667, 0.8333, 0.2207], ["Ga", 0.0, 0.0, 0.2207], ["Ga", 0.1667, 0.3333, 0.2207], ["Ga", 0.3333, 0.6667, 0.2207], ["Ga", 0.3333, 0.1667, 0.2207], ["Ga", 0.5, 0.5, 0.2207], ["Ga", 0.6667, 0.8333, 0.2207], ["Ga", 0.5, 0.0, 0.2207], ["Ga", 0.6667, 0.3333, 0.2207], ["Ga", 0.8333, 0.6667, 0.2207], ["Ga", 0.8333, 0.1667, 0.2207], ["N", 0.1667, 0.6667, 0.2343], ["N", 0.3333, 1.0, 0.2343], ["N", 0.1667, 0.1667, 0.2343], ["N", 0.3333, 0.5, 0.2343], ["N", 0.5, 0.8333, 0.2343], ["N", 0.5, 0.3333, 0.2343], ["N", 0.6667, 0.6667, 0.2343], ["N", 0.8333, 1.0, 0.2343], ["N", 0.6667, 0.1667, 0.2343], ["N", 0.8333, 0.5, 0.2343], ["N", 0.0, 0.8333, 0.2343], ["N", 1.0, 0.3333, 0.2343], ["H", 0.3333, 1.0, 0.2559], ["H", 0.1667, 0.1667, 0.2559], ["H", 0.3333, 0.5, 0.2559], ["H", 0.5, 0.8333, 0.2559], ["H", 0.6667, 0.6667, 0.2559], ["H", 0.6667, 0.1667, 0.2559], ["H", 0.8333, 0.5, 0.2559], ["H", 0.0, 0.8333, 0.2559], ["H", 1.0, 0.3333, 0.2559], ["Sn", 0.1655, 0.5347, 0.7281], ["O", 0.5998, 0.2017, 0.7985], ["Sn", 0.0127, 0.8266, 0.9357], ["O", 0.5321, 0.5057, 0.7699], ["O", 0.5032, 0.6861, 0.6784], ["O", 0.3231, 0.8402, 0.676], ["Sn", 0.7343, 0.6658, 0.7673], ["Sn", 0.4474, 0.4818, 0.8811], ["O", 0.378, 0.3953, 0.6905], ["O", 0.7954, 0.3304, 0.9095], ["O", 0.9685, 0.4575, 0.9605], ["O", 0.1967, 0.5465, 0.6843], ["O", 0.0821, 0.0629, 0.737], ["O", 0.878, 0.6658, 0.9627], ["O", 0.9937, 0.6761, 0.6792], ["Sn", 0.6285, 0.2808, 0.8803], ["O", 0.4891, 0.9195, 0.7188], ["O", 0.6858, 0.5266, 0.6814], ["Sn", 0.6696, 0.6785, 0.6593], ["O", 0.48, 0.8131, 0.7805], ["O", 0.067, 0.2755, 0.8229], ["Sn", 0.3441, 0.4127, 0.7507], ["O", 0.3734, 0.6025, 0.7342], ["O", 0.4984, 0.195, 0.9163], ["O", 0.7542, 0.0457, 0.8038], ["O", 0.6582, 0.84, 0.9607], ["O", 0.8901, 0.7041, 0.7352], ["Sn", 0.3391, 0.0267, 0.6622], ["Sn", 0.2617, 0.2874, 0.8228], ["Sn", 0.51, 0.359, 0.9393], ["O", 0.3952, 0.2481, 0.7972], ["Al", 0.0793, 0.4045, 0.7948], ["O", 0.9718, 0.2597, 0.7659], ["O", 0.8326, 0.7001, 0.6343], ["Sn", 0.8348, 0.4955, 0.9365], ["Sn", 0.8488, 0.5444, 0.7084], ["O", 0.1867, 0.362, 0.6363], ["O", 0.8512, 0.16, 0.6345], ["Sn", 0.4648, 0.7904, 0.9368], ["O", 0.4368, 0.6514, 0.9041], ["O", 0.326, 0.9117, 0.8147], ["O", 0.3258, 0.6725, 0.6354], ["Sn", 0.6011, 0.8443, 0.8135], ["Sn", 0.3322, 0.4946, 0.6615], ["O", 0.3258, 0.447, 0.8494], ["O", 0.4764, 0.9898, 0.6346], ["O", 0.5399, 0.3808, 0.865], ["O", 0.0017, 0.0098, 0.8339], ["O", 0.106, 0.5597, 0.8206], ["O", 0.1429, 0.8205, 0.6338], ["O", 0.3658, 0.8595, 0.9113], ["O", 0.0089, 0.7225, 0.8081], ["O", 0.3402, 0.1614, 0.6356], ["Sn", 0.8968, 0.5214, 0.8215], ["O", 0.8647, 0.1945, 0.8702], ["O", 0.6782, 0.0151, 0.676], ["O", 0.9971, 0.1443, 0.9165], ["O", 0.1794, 0.8598, 0.96], ["Sn", 0.7658, 0.1918, 0.7763], ["O", 0.9758, 0.0013, 0.6363], ["O", 0.686, 0.767, 0.7389], ["Al", 0.7932, 0.6681, 0.8895], ["O", 0.162, 0.9753, 0.6826], ["Sn", 0.1984, 0.7387, 0.7952], ["Sn", 0.0523, 0.8842, 0.7496], ["O", 0.0028, 0.4946, 0.6362], ["O", 0.3456, 0.3371, 0.9139], ["O", 0.6921, 0.3268, 0.6341], ["Sn", 0.5321, 0.7997, 0.741], ["O", 0.6577, 0.8415, 0.6346], ["O", 0.1786, 0.0039, 0.9164], ["O", 0.5049, 0.5315, 0.6352], ["O", 0.2784, 0.1433, 0.845], ["O", 0.7649, 0.0693, 0.738], ["O", 0.8644, 0.6803, 0.8545], ["O", 0.8426, 0.1493, 0.9588], ["O", 0.4976, 0.4968, 0.9624], ["O", 0.6721, 0.4472, 0.7319], ["O", 0.4573, 0.7681, 0.8431], ["O", 0.9471, 0.1602, 0.688], ["O", 0.6474, 0.9312, 0.9111], ["Sn", 0.4198, 0.1102, 0.8247], ["O", 0.9133, 0.8557, 0.7796], ["Sn", 0.6459, 0.1141, 0.7104], ["O", 0.2464, 0.3916, 0.7874], ["O", 0.993, 0.9837, 0.9599], ["Sn", 0.5733, 0.8055, 0.8769], ["Sn", 0.997, 0.8537, 0.6594], ["O", 0.6949, 0.7295, 0.8074], ["Sn", 0.1782, 0.1726, 0.9331], ["O", 0.5431, 0.1143, 0.8567], ["Al", 0.924, 0.3627, 0.8807], ["Sn", 0.5026, 0.8523, 0.6593], ["Sn", 0.5698, 0.3324, 0.7711], ["Sn", 0.9991, 0.3173, 0.9372], ["O", 0.1661, 0.3519, 0.7275], ["O", 0.8283, 0.8561, 0.678], ["O", 0.6452, 0.2153, 0.7466], ["O", 0.975, 0.4904, 0.7252], ["Sn", 0.8185, 0.9734, 0.9343], ["O", 0.0673, 0.4321, 0.9035], ["O", 0.3268, 0.6552, 0.9624], ["O", 0.3354, 0.1734, 0.9602], ["O", 0.4831, 0.9772, 0.961], ["O", 0.6777, 0.5011, 0.9138], ["O", 0.1933, 0.8356, 0.7583], ["Sn", 0.9794, 0.1625, 0.7295], ["Al", 0.8519, 0.0293, 0.662], ["Sn", 0.8996, 0.8152, 0.8233], ["O", 0.7773, 0.3162, 0.6919], ["O", 0.7343, 0.9145, 0.8501], ["Sn", 0.1538, 0.668, 0.6587], ["O", 0.4931, 0.1594, 0.6902], ["O", 0.9459, 0.6589, 0.9093], ["Sn", 0.8948, 0.1081, 0.8378], ["O", 0.1582, 0.566, 0.7701], ["O", 0.1509, 0.3067, 0.9602], ["O", 0.83, 0.4189, 0.8586], ["O", 0.6357, 0.6602, 0.8767], ["O", 0.6701, 0.3604, 0.9622], ["Sn", 0.8401, 0.3142, 0.6534], ["O", 0.8551, 0.8309, 0.9131], ["Sn", 0.5203, 0.3499, 0.7013], ["O", 0.4079, 0.2767, 0.7388], ["O", 0.8897, 0.3575, 0.8013], ["O", 0.7522, 0.5087, 0.7898], ["Sn", 0.3564, 0.004, 0.933]]}, "definitions": "The barrier for holes is the channel's valence edge less the insulator's, and that for electrons is the insulator's conduction edge less the channel's. By our own rule, the glass's valence edge passes over one filled level for every 20 anions, which in oxides usually puts it 0.2 to 0.7 eV under the highest, and with nitrogen can put it further. Its conduction edge passes over up to as many empty levels that are spread over fewer than ten atoms.", "run_times": ["r²SCAN and HSE06 on the channel's crystal (4 atoms): 11 s on 16 vCPUs (Intel Xeon).", "melt, quench and vibrations of the glass with PET-MAD, 6 runs (112 atoms): 1,582 to 2,910 s each on 4 vCPUs (AMD EPYC, Intel Xeon).", "r²SCAN relaxation of the glass in the DFT code, 6 runs (112 atoms): 161 to 542 s each on 16 vCPUs (AMD EPYC).", "levels of the glass in the DFT code, once with HSE06 and twice with dielectric-dependent PBE0, 6 runs (112 atoms): 300 to 754 s each on 16 vCPUs (AMD EPYC, Intel Xeon).", "melt and quench of the insulator on the channel with PET-MAD, 10 runs (295 atoms): 721 to 1,666 s each on 16 vCPUs (AMD EPYC, Intel Xeon).", "r²SCAN relaxation of the stack in the DFT code, 10 runs (385 atoms): 382 to 827 s each on 16 vCPUs (AMD EPYC, Intel Xeon)."]}